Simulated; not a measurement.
{"formula": "La2Ni2In", "space_group": "Cmmm", "property": "orbital make-up of the electronic states", "method": {"name": "r²SCAN, with Löwdin's projections of the states", "program": "our DFT code", "known_error": "In our tests on 61 crystals, our DFT code and VASP agreed within 0.05 eV on a centre and 1 point on a share nine times in ten, but another choice of orbitals often changes a share by 10 to 60% of itself, and typically moves a centre by 0.1 eV, or by 0.3 for an early metal's d and 0.7 for a metal's p."}, "notes": ["Our DFT code projects the states on free atoms' orbitals, made orthogonal by Löwdin's method, and our own script averages over energy, so counts and shares are approximate.", "A shell's centre is the mean energy of the middle 80% of its filled states, over all its element's atoms, and its marks are the means around their 10% and 90% points. Its count includes its share of the bonds, so a formally empty shell has one too.", "Energies are from the Fermi level, and states are counted down to −12 eV, or −17 for La 5d, In 5s and In 5p. A shell may have gaps between its marks, so its centre is a mean and needn't be a level. Weight in a distant band can pull a mark far out, and the centre too.", "Densities of states are of both spins, and are converged to about 5%, except beside narrow peaks and in dips. Those at the Fermi level are averaged over about 0.1 eV, so beside a steep edge they take in its tail.", "The rest of the states lies in shells that aren't named, such as most elements' outer s, or in no orbital, as between the atoms. Most metals' empty p shells aren't projected on, so their neighbours' counts and shares take in part of that weight.", "The d shell of La is wide enough to take in part of the neighbours' states, so its weight in the filled states and at the Fermi level can be too high.", "The f shell of La is empty in the free atom, so its count is mixed in from other states, and its weight in the filled states and at the Fermi level depends much on the projection.", "These states are calculated without spin–orbit coupling, which would split In 5p."], "structure": {"cell": {"a": 4.008, "b": 14.773, "c": 3.905}, "sites": [["La", "4i", 0, 0.1378, 0], ["Ni", "4j", 0, 0.2999, 0.5], ["In", "2c", 0.5, 0, 0.5]], "relaxed_in": "r²SCAN", "starting_structure": "a calculated one from the Alexandria database"}, "values": {"filled_shells": {"La 5d": {"electrons_per_atom": 2.3, "centre_eV": -2.15, "lower_mark_eV": -4.6, "upper_mark_eV": -0.4}, "La 4f": {"electrons_per_atom": 0.2, "centre_eV": -1.5, "lower_mark_eV": -2.9, "upper_mark_eV": -0.3}, "Ni 3d": {"electrons_per_atom": 8.9, "centre_eV": -1.8, "lower_mark_eV": -2.6, "upper_mark_eV": -0.9}, "In 5s": {"electrons_per_atom": 1.2, "centre_eV": -5.39, "lower_mark_eV": -6.3, "upper_mark_eV": -2.8}, "In 5p": {"electrons_per_atom": 2.0, "centre_eV": -1.63, "lower_mark_eV": -4.2, "upper_mark_eV": -0.4}}, "states_at_the_fermi_level_per_eV_per_atom": 0.65, "mean_states_per_eV_per_atom_in_ranges_from_the_fermi_level": {"−1.5 to 0 eV": 1.31, "−0.3 to 0 eV": 0.61, "0 to 0.3 eV": 0.72, "0 to 1.5 eV": 0.84}, "shares_at_the_fermi_level_percent": {"La 5d": 42, "Ni 3d": 23, "In 5p": 15, "La 4f": 5, "In 5s": 1, "the rest": 13}, "states_at_the_fermi_level_per_eV_per_atom_of_its_element": {"La 5d": 0.68, "La 4f": 0.078, "Ni 3d": 0.38, "In 5s": 0.045, "In 5p": 0.48}}, "ground_state": {"method": "r²SCAN", "program": "our DFT code", "energy_above_hull_meV_per_atom": 0, "magnetic_order": "none"}, "notes_on_the_results": {"notes": ["Within 1.5 eV of the Fermi level the density of states, per eV and atom and averaged over about 0.1 eV, is highest (2.70) at −1.40 eV. It stays above half of that from −2.68 to −1.07 eV, which reaches beyond those 1.5 eV. Within 1.5 eV of the Fermi level it is lowest (0.60) at −0.20 eV."]}, "run_times": {"this_property": ["Our DFT code, r²SCAN single point with density of states (5 atoms, 9×9×9 k-mesh, 17×17×17 k-mesh for the density of states): 23 s on 16 vCPUs (AMD EPYC)."]}}